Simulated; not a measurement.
{"formula": "Li3CrF6", "space_group": "Pna2_1", "property": "relaxed structure and formation energy", "method": {"name": "r²SCAN+U (U = 1 eV on Cr)", "program": "dft", "known_error": "On oxides and halides with a U in our tests, it missed measured formation enthalpies by 0.03 eV per atom and volumes by 1% on average. Its competing phases and elements may have used one too. Put on one zero, their energies agreed within 0.13 meV per atom in nine of ten, but about one magnetic run in fifty ended in another state."}, "notes": ["A learned potential took the relaxation's first steps, and DFT finished it. No distortion of lower symmetry was looked for, except any that an order of spins or orbitals brings, so the crystal may be unstable against one.", "The hull is built from a list of measured and predicted phases of these elements, in the same method. Most of those were relaxed by a learned potential and then loosely by DFT, which in a few left the potential's cell as it was.", "The energies of the metals with a U, and of O₂, F₂ and Cl₂, each have a shift that is fitted to measured formation enthalpies.", "In our tests on fluorides of Cr and Co, the method favoured the metal's higher valence by about 0.2 eV per metal atom, which bears on the energy above the hull.", "A label such as Li1 counts that element's sites, in the structure's order.", "The formation energy is relative to bcc Li, Cr's fitted energy and F₂'s fitted energy.", "In our tests on five chlorides and bromides, the gap in r²SCAN with a U was up to 1.5 eV too narrow. We have tested no fluoride, whose gap may be several eV too narrow.", "r²SCAN+U can choose the wrong magnetic order, or give one to a crystal that really has none."], "caution": "Some of these results are doubtful; see the notes after them.", "values": {"formation_energy_eV_per_atom": -3.153, "energy_above_hull_meV_per_atom": 0, "band_gap_eV": 4.27, "gap_is_direct": true, "least_direct_gap_eV": 4.27, "density_g_per_cm3": 3.14, "volume_Å3_per_atom": 9.89, "magnetic_order": "antiferromagnetic", "kind_of_order_is_decided_in_this_method": false, "net_moment_μB_per_formula_unit": 0.0, "dimensions_of_bonding": 3, "is_polar": true, "nearest_neighbours_Å": {"Li–F": 1.86, "Cr–F": 1.89}, "neighbours": {"Li1": "6 F at 1.86 to 2.40 Å [LiF₆ octahedron, uneven bonds, angles 75 to 111°]", "Li2": "6 F (5 at 1.88 to 2.09 and 1 at 2.35 Å) [LiF₆ octahedron, uneven bonds, angles 73 to 118°]", "Li3": "6 F at 1.89 to 2.20 Å [LiF₆ octahedron, uneven bonds, angles 80 to 105°]", "Cr": "6 F at 1.89 to 1.93 Å [CrF₆ octahedron, angles 85 to 95°]", "F1": "1 Cr at 1.93 Å and 4 Li (3 at 2.08 to 2.10 and 1 at 2.35 Å)", "F2 and F6": "3 Li at 1.88 to 2.20 Å and 1 Cr at 1.91 to 1.92 Å", "F3": "2 Li at 1.86 and 1.91 Å and 1 Cr at 1.89 Å", "F4": "3 Li (1 at 1.92, 1 at 2.00 and 1 at 2.07 Å) and 1 Cr at 1.93 Å", "F5": "3 Li (1 at 1.88, 1 at 1.97 and 1 at 2.40 Å) and 1 Cr at 1.91 Å"}, "shortest_distances_of_other_pairs_Å": {"Li–Li": 2.69, "Li–Cr": 2.95}, "lowest_mixture_of_other_formulas": [{"formula": "Li2CrF5", "space_group": "C2/c", "share_of_atoms": 0.8, "formation_energy_eV_per_atom": -3.131, "structure_is_by_analogy": true}, {"formula": "LiF", "space_group": "Fm-3m", "share_of_atoms": 0.2, "formation_energy_eV_per_atom": -3.182, "structure_is_from": "the Materials Project"}], "energy_above_that_mixture_meV_per_atom": -12}, "structure": {"cell": {"a": 9.502, "b": 8.375, "c": 4.971}, "sites": [["Li", "4a", 0.1018, 0.0522, 0], ["Li", "4a", 0.1257, 0.6399, 0.4914], ["Li", "4a", 0.1489, 0.4492, 0.9971], ["Cr", "4a", 0.1286, 0.2606, 0.4977], ["F", "4a", 0.01, 0.4166, 0.6735], ["F", "4a", 0.0221, 0.256, 0.1716], ["F", "4a", 0.0229, 0.0923, 0.6529], ["F", "4a", 0.2299, 0.4398, 0.3516], ["F", "4a", 0.2395, 0.2666, 0.817], ["F", "4a", 0.249, 0.1111, 0.317]], "relaxed_in": "r²SCAN+U (U = 1 eV on Cr)", "before_relaxation": {"source": "a calculated one from the Materials Cloud three-dimensional crystals database, as copied in the data set Massive Atomic Diversity", "space_group": "Pna2_1", "cell": {"a": 9.578, "b": 8.374, "c": 4.975}, "sites": [["Li", "4a", 0.1024, 0.051, 0], ["Li", "4a", 0.1255, 0.6426, 0.4898], ["Li", "4a", 0.1486, 0.4505, 0.9956], ["Cr", "4a", 0.1287, 0.2613, 0.4968], ["F", "4a", 0.0106, 0.4154, 0.6729], ["F", "4a", 0.0229, 0.2561, 0.1724], ["F", "4a", 0.0252, 0.0923, 0.6506], ["F", "4a", 0.2281, 0.4409, 0.352], ["F", "4a", 0.2389, 0.2678, 0.8141], ["F", "4a", 0.2485, 0.1132, 0.316]]}}, "notes_on_the_results": {"notes": ["The lowest orders that were compared lie within 1 meV per magnetic atom of each other, so in this method the crystal would order only below about 10 K, if at all, unless other pairs of spins couple more strongly.", "Through its 6 F, Li1 shares a face with 1 Li, edges with 1 Li and 2 Cr, and corners with 5 Li (Li–F–Li 118 to 130°) and 2 Cr. Through its 6 F, Li2 shares faces with 2 Li, edges with 2 Li and 1 Cr, and corners with 4 Li (Li–F–Li 118 to 139°) and 4 Cr. Through its 6 F, Li3 shares a face with 1 Li, edges with 3 Li and 2 Cr, and corners with 5 Li (Li–F–Li 121 to 135°) and 2 Cr. Through its 6 F, Cr shares edges with 5 Li, and corners with 8 Li.", "Another structure of this formula, one from the Materials Project in space group C2/c, lies 1 meV per atom below the crystal, which counts as a tie, and its volume is about 2% larger.", "The magnetic order is undecided, since the lowest states are too close to rank with confidence.", "Occupations of the d shells' natural orbitals, out of 1 for each spin, with U = 1 eV on Cr: Cr, majority 0.98 × 3, 0.24 × 2 and minority 0.20, 0.19, 0.09, 0.08 × 2.", "The band gap is direct, at the zone-boundary point k = (0, 0.5, 0.5). Here k is in the reciprocal axes of the conventional cell."]}, "run_times": {"relaxation_and_ground_state": ["The learned potential PET-OMat, first guess at the structure, which DFT may not use (40 atoms): 11 s on 4 vCPUs (AMD EPYC).", "r²SCAN+U single point, 16 runs (spin-polarised): from 13 s (40 atoms, 24 k-points, light settings) to 81 s (40 atoms, 108 k-points) on 16 vCPUs (AMD EPYC), summing to 8.2 min.", "r²SCAN+U single point, 2 runs (40 atoms, 24 k-points, light settings): 32 s and 43 s (spin-polarised) on 4 vCPUs (AMD EPYC).", "r²SCAN+U relaxation (40 atoms, 24 k-points, spin-polarised, 6 steps): 32 s on 16 vCPUs (AMD EPYC).", "r²SCAN+U single point with band energies, 2 runs (40 atoms, 108 k-points, spin-polarised): 61 s (bands at 11 k-points) and 88 s (bands at 71 k-points) on 16 vCPUs (AMD EPYC).", "Together these used 3.1 vCPU-hours."]}}